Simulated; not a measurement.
{"formula": "BeCdSn2P4", "space_group": "I-4", "property": "band gap's change with temperature", "method": {"name": "the non-adiabatic theory of Allen, Heine and Cardona, with r²SCAN's electrons and harmonic phonons from displaced atoms in a supercell, and a learned potential's thermal expansion", "program": "VASP 6.6.1, with our DFT code for the Born charges, the electronic permittivity and the expansion's effect on the gap; UPET 0.3.1 for the learned potentials; phonopy 4.13.0 to test the phonons; and our own scripts for the force constants, the longest polar waves, Fröhlich's estimate and the expansion", "known_error": "In our tests on tetrahedral group IV, III–V and II–VI semiconductors, 12 slopes near 300 K were typically 12% off measurement, mostly too gentle, and 15 zero-point shifts 40% off (most against the values in Miglio et al., arXiv:2011.12765), mostly too large in size, but other crystals may err far more: in LiH the method missed nearly all of the gap's measured fall from 0 to 300 K."}, "notes": ["Each shift, and each change of the cell, is from the static crystal, whose atoms are at rest. A band edge's shift is positive upward in energy. The edges' wave vectors are the ground state's, and a real or warm crystal may order its valleys otherwise. Excitons, spin–orbit coupling and the phonons' anharmonicity are left out.", "The thermal expansion is by the quasi-harmonic approximation to first order, in the learned potential PET-OMAD, on a structure that the potential relaxed and DFT didn't. Its strains are put on the cell that is given, and DFT gives their effect on the gap.", "Such potentials' expansions are typically 10 to 20% off measurement, and sometimes far more, and they often err on which axis expands more.", "The phonons were calculated in one supercell, of 64 atoms and with one wave vector for its electrons, and interpolated to a mesh of 16×16×16, with a correction for longer polar waves.", "The interpolation has the atoms' dipoles but not their quadrupoles, which overstates the piezoelectric coupling to sound, and can steepen the gap's fall by a few hundredths of a meV/K.", "The real gap of some compounds of divalent Sn widens with warming. If this is such a crystal, even the slope's sign may be wrong. After our tests, and with our DFT code, this method gave PbTe +0.03 meV/K in all and −0.08 at a fixed lattice, against a measured +0.3 to +0.5 (quoted in arXiv:1809.02643).", "Fröhlich's binding, αħω, is what the field of the polar phonons alone would give a carrier at its band edge, and is only for comparison. Its mass is the square of the mean of √m over directions and over the edge's bands, a polar phonon's energy from the edge.", "A band edge's k is in the reciprocal vectors of the cell that is given.", "The gap at 300 K is the ground state's gap without spin–orbit coupling plus the shift, so it has that gap's error.", "The remaining notes are on the crystal's structure and ground state.", "The gap in r²SCAN is typically 20 to 30% too narrow, by our tests."], "caution": "Some of these results are doubtful; see the notes after them.", "structure": {"cell": {"a": 5.638, "c": 11.347}, "sites": [["Be", "2a", 0, 0, 0], ["Cd", "2c", 0, 0.5, 0.25], ["Sn", "2b", 0, 0, 0.5], ["Sn", "2d", 0, 0.5, 0.75], ["P", "8g", 0.2232, 0.2279, 0.8858]], "relaxed_in": "r²SCAN", "starting_structure": "a calculated one from the Open Quantum Materials Database"}, "values": {"slope_at_300_K_meV_per_K": -0.35, "zero_point_shift_meV": -76, "shift_at_300_K_meV": -144, "change_from_0_to_300_K_meV": -68, "band_gap_at_300_K_in_r²SCAN_eV": 1.02, "by_vibrations_at_a_fixed_lattice": {"slope_at_300_K_meV_per_K": -0.33, "zero_point_shift_meV": -66, "shift_at_300_K_meV": -133}, "by_thermal_expansion": {"slope_at_300_K_meV_per_K": -0.02, "zero_point_shift_meV": -9, "shift_at_300_K_meV": -11}, "valence_edge_at_a_fixed_lattice": {"at": "Γ", "slope_at_300_K_meV_per_K": 0.11, "zero_point_shift_meV": 24, "shift_at_300_K_meV": 45}, "conduction_edge_at_a_fixed_lattice": {"at": "the zone-boundary point k = (0.5, 0.5, 0)", "slope_at_300_K_meV_per_K": -0.23, "zero_point_shift_meV": -42, "shift_at_300_K_meV": -88}, "frohlich_coupling": {"hole": 0.2, "electron": 0.18}, "frohlich_binding_meV": {"hole": 8, "electron": 7}, "frohlich_mass_m_e": {"hole": 0.36, "electron": 0.27}, "mean_electronic_permittivity": 10.3, "mean_static_permittivity": 12.7, "mean_polar_phonon_meV": 40, "mean_phonon_meV": 31, "rms_displacement_along_one_axis_pm": {"Be": {"0 K": 7.0, "300 K": 10.0}, "P": {"0 K": 4.9, "300 K": 8.7}, "Cd": {"0 K": 4.3, "300 K": 10.5}, "Sn": {"0 K": 3.7, "300 K": 8.7}}, "volume_change_in_a_learned_potential_percent": {"0 K": 0.56, "300 K": 0.68}, "axes_change_at_300_K_in_a_learned_potential_percent": {"a": 0.25, "c": 0.18}}, "ground_state": {"method": "r²SCAN", "program": "our DFT code", "energy_above_hull_meV_per_atom": 28, "band_gap_eV": 1.17, "band_gap_with_spin_orbit_eV": 1.14, "magnetic_order": "none"}, "notes_on_the_results": {"notes": ["A second learned potential, PET-MAD, gives its own expansion, likewise of a structure that it relaxed, which moves the gap by −10 meV at 0 K and −13 meV at 300 K, with a slope of −0.027 meV/K.", "Halving that mesh moves the shifts at 0 and 300 K by 4 and 0 meV, and the slope by 0.02 meV/K.", "Another valley lies close to the conduction edge, and may shift differently.", "In VASP's runs for the vibrations, the gap between the wave vectors of the ground state's edges is 1.18 eV before any shift."]}, "run_times": {"this_property": ["Our DFT code, r²SCAN single point, 8 runs (8 atoms): from 8 s to 11 s (both of those: 200 k-points) on 4 vCPUs (AMD EPYC), summing to 74 s.", "Our DFT code, r²SCAN DFPT permittivity and Born charges with their ground state (8 atoms, 128 k-points, 432-point k-mesh for the density and further k-points of its own for the field's response): 62 s on 16 vCPUs (AMD EPYC).", "The learned potential PET-OMAD, relaxation, and quasi-harmonic phonons in supercells (8-atom unit cell): 2.2 min on 4 vCPUs (AMD EPYC).", "Our DFT code, r²SCAN single point with band energies, 7 runs (8 atoms, 4×4×4 k-mesh, bands at 44 k-points): 9 to 11 s each on 4 vCPUs (AMD EPYC), summing to 69 s.", "The learned potential PET-MAD, relaxation, and quasi-harmonic phonons in supercells (8-atom unit cell): 3.2 min on 4 vCPUs (AMD EPYC).", "Our DFT code, r²SCAN single point with band energies, 2 runs (8 atoms, 4×4×4 k-mesh, bands at 8 k-points): 10 s each on 4 vCPUs (AMD EPYC)."]}}